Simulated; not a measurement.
{"formula": "W2Se3S", "space_group": "P-6m2", "property": "vacancy", "of": {"defect": "W vacancy", "site": ["W", "1a", 0, 0, 0], "charge": 0}, "method": {"name": "r²SCAN+rVV10 supercell, relaxed in a fixed cell", "program": "dft", "known_error": "In 25 pure metals the vacancy's energy was 0.3 eV from the measured one on average and up to 1.1 eV off, and five vacancies other than O's in compounds with a gap were 0.2 to 1.1 eV too low; no alloy or metallic compound was checked, and of magnetic compounds only two oxides, whose O vacancies were 0.3 and 0.9 eV too high."}, "notes": ["It is in a supercell of 108 atoms that repeats every 9.8 Å.", "In the compound the chemical potential of W is at most its element's, and wherever it is lower, the vacancy costs less by as much.", "Only the neutral defect was calculated, though in a crystal with a gap a charged one may cost less.", "An element's sites are numbered in the order in which the structure lists them.", "The values leave out spin–orbit coupling."], "caution": "The crystal's structure or ground state is in some doubt; see the notes after the results.", "structure": {"cell": {"a": 3.265, "c": 25.983}, "sites": [["W", "1a", 0, 0, 0], ["W", "1b", 0, 0, 0.5], ["W", "2h", "1/3", "2/3", 0.2543], ["Se", "2g", 0, 0, 0.1897], ["Se", "2g", 0, 0, 0.3188], ["Se", "2h", "1/3", "2/3", 0.0646], ["S", "2h", "1/3", "2/3", 0.441]], "relaxed_in": "r²SCAN+rVV10", "starting_structure": "a calculated one from the Alexandria database"}, "values": {"formation_energy_with_its_atom_put_in_its_element_eV": 5.53, "the_same_with_no_atom_moved_eV": 5.68, "element_as": "bcc W (space group Im-3m)", "change_of_net_moment_muB": null}, "ground_state": {"method": "r²SCAN+rVV10", "program": "dft", "energy_above_hull_meV_per_atom": 10, "magnetic_order": "none"}, "notes_on_the_results": {"notes": ["Of the sites that DFT relaxed, the cheapest is W1.", "Relaxing moves the nearest atoms: 6 Se by 0.04 Å inwards on average.", "It has a moment of 2.72 μB. This cell's electrons don't divide between the spins in whole numbers, as a lone defect's would, so its moment is unsure. The crystal's gap in r²SCAN+rVV10 is 0.61 eV, and the vacancy leaves 0.4 electrons in it, about 0.2 eV above the valence band, and 4.0 empty states in it, about 0.4 eV above the valence band (from −0.2 to 0.5 eV in this cell). Further empty levels lie down to about 0.1 eV under the conduction band.", "A learned potential (PET-OMat) gave DFT its first guesses, and found no other low minimum by pushing the atoms around this vacancy. 11 further starting structures for DFT, on two of the sites, had a new bond or two between the vacancy's anions. One of those gave the lowest form, though those anions moved apart again. Such a starting structure might lower another site too. Also relaxed: W1 from its first guess, at the same energy (its largest move is Se's 0.05 Å and its highest filled level lies about 0.2 eV above the valence band); W3 from a starting structure with bonded anions, 0.01 eV higher (its largest move is Se's 0.08 Å and its highest filled level lies about 0.2 eV above the valence band); W3 from its first guess, 0.01 eV higher (its largest move is Se's 0.05 Å and its highest filled level lies about 0.2 eV above the valence band); W3 from a starting structure with bonded anions, 0.04 eV higher; W1 from a starting structure with bonded anions, 0.07 eV higher; W3 from a starting structure with bonded anions, 0.08 eV higher. A further site was relaxed only with that potential, which puts W2 higher, though it can misrank them.", "The remaining notes are on the crystal's structure and ground state.", "At its size, the gap in r²SCAN+rVV10 is typically 20 to 40% too narrow, by our tests, and can be under half the real one."]}, "run_times": {"this_property": ["The learned potential PET-OMat, relaxations of a supercell with a vacancy (107 atoms, 3 defect positions): 55 s on 16 vCPUs (Intel Xeon).", "r²SCAN+rVV10 relaxation in a fixed cell, 19 runs (9 k-points): from 1.9 min (107 atoms, 5 steps) to 9.7 min (107 atoms, 15 steps) on 16 vCPUs, summing to 1.9 h.", "r²SCAN+rVV10 single point, 44 runs (107 atoms): from 2.0 min (9 k-points, spin-polarised) to 9.1 min (32 k-points) on 16 vCPUs, summing to 3.4 h.", "r²SCAN+rVV10 single point, 2 runs (12 atoms): 11 s (81 k-points) and 21 s (288 k-points) on 4 vCPUs (AMD EPYC).", "r²SCAN+rVV10 single point, 2 runs (107 atoms, 32 k-points, spin-polarised): 5.8 to 6.0 min each on 32 vCPUs (AMD EPYC).", "Together these used 92 vCPU-hours.", "Its runs, timed or not, include those on the perfect crystal, but not any shared ones behind its element's energy."]}}